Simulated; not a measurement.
{"step": "Al(CH3)Cl2* → Al(CH3)Cl* + Cl*", "face": "γ-TiAl(110)", "about": "Part of a network of reactions for the thermal atomic layer deposition of TiAl on itself. The slab was cut from the crystal at rev-vdW-DF2's lattice (a = 2.808, c = 4.064 Å), and is 8.4 Å thick, with its lowest 57% of atoms held and Al outermost. Its indices are those of the usual four-atom cell, whose a is √2 times that one. In rev-vdW-DF2 it had the lowest surface energy, by only 1 to 3%, of 8 endings of 5 low-index faces that aren't polar, each in its smallest cell, at chemical potentials midway between those of the film's equilibria with its two neighbouring solids. In rev-vdW-DF2's tests of this slab with Cl, CO and an adatom, a finer k-mesh than the energies' moved an energy of adsorption by up to 0.02 eV (1.3%), a wider cell (where the site was the same) by 0.02 eV (1.4%), and more held layers by 0.09 eV (6.0%), where the percentages are of those energies' mean size. The film is taken to be this form of the crystal, though it may grow in another, or be amorphous. The clean slab has no moment in rev-vdW-DF2, but r²SCAN+rVV10 has a magnetic state that is 5 meV an atom lower, which isn't used.", "method": "Plane-wave PAW DFT in our DFT code. rev-vdW-DF2 made the structures and vibrations, from starts that learned potentials proposed, and r²SCAN+rVV10, optB88-vdW and RPBE are single points on those structures. optB88-vdW is close kin to rev-vdW-DF2, so their agreement shows little, and RPBE has no dispersion, so it binds large fragments too weakly. A star marks what is adsorbed. Each fragment is alone in its cell on a clean face, where a film that grows is crowded and rough. Energies are electronic, with no zero-point energy unless they say so. The slab is Al48Ti36, with its lowest 48 atoms held, in a cell of 1.37 nm² by 25 Å, with a dipole correction. Its k-mesh is 2×2 shifted for structures and 3×3 for energies, which are extrapolated from a Gaussian smearing of 0.2 eV. Each energy had a search for lower electronic states. rev-vdW-DF2's also tested for a magnet, and the other methods have spin only where it found one. Wavenumbers are with the slab held still, so by the reduced mass the stretch of a bond to one of its atoms is too low, by up to about half where that atom is much the lighter. Reactants and products are each at their lowest found, and apart, from runs that aren't among those timed here. Free molecules and solids were relaxed in rev-vdW-DF2 too, in cells and meshes of their own, and each method has one cutoff for them and the slab. Atoms count as bonded within 1.22 times the sum of their covalent radii plus 0.1 Å, and hollows of different stacking aren't told apart.", "search": "The learned potential PET-MAD began 18 scans and 40 guesses with the bonds half made, and refined the lowest, which it also tried at 24 other places. Another learned potential climbed from 32 copies of the lowest tops. DFT tried 3 of the lowest paths, and a lower one may exist. Moves between sites and conformers are taken to be faster than the step. One calculator jumped between all these structures, which is the likely cause of any warning on its trajectory's energy.", "known_errors": ["Against 15 barriers of small molecules on Ru, Rh, Ir and NiAl, derived from measurements (three are those of functionals that match molecular beams, one of them RPBE), the mean absolute error was 0.41 eV (46% of the mean size) in rev-vdW-DF2, 0.50 (55%) in r²SCAN+rVV10, 0.35 (39%) in optB88-vdW and 0.16 (18%) in RPBE. On average rev-vdW-DF2 put the 7 from the gas 0.56 eV (77%) too low, the 5 splittings on the surface 0.29 eV (31%) too low and the 3 recombinations 0.28 eV (22%) too high. In rev-vdW-DF2, 29 differences between them of over 0.2 eV (0.87 on average) were 58% off, and 86% had the right sign. So rev-vdW-DF2 missed our pass mark (0.2 eV and 25%, with differences under 50% off and 85% right in sign). RPBE met it. Trends between faces are barely tested. No measured case had a halogen, a precursor or a large ligand, or was on Mo or a silicide.", "In all 26 whole reactions that were checked against tabulated enthalpies (of metal halides, carbonyls and RuO₄), all four methods put the way from the gaseous precursor to the film too far uphill, by a mean 1.6 to 1.9 eV a molecule (47% to 57% of the mean size). Their spread doesn't show this error, and how it's shared among the steps is unknown.", "A random 162 steps were searched again on PET-MAD alone, about three times as hard and from another seed. In rev-vdW-DF2 its top was over 0.1 eV lower (about 14% of a typical barrier) in 24, and that much higher in 11. Only 10 of the lower ones were converged saddles that lead to the products, and those were at most 0.5 eV lower.", "As a test of the program alone, VASP made r²SCAN+rVV10 single points on the same structures for 1099 steps of smaller fragments without spin. Its barriers differed from our DFT code's by a mean 0.004 eV (0.6% of their mean size), and by at most 0.03."], "outcome": "The top is a saddle that was converged on DFT's forces, with a negative curvature along its mode. DFT relaxations from its two sides gave the structures before and after it. Those could stop at 0.05 eV/Å, so either may be a shelf and no true minimum.", "top_above_the_reactants_eV": {"rev-vdW-DF2": 0.22, "r²SCAN+rVV10": 0.27, "optB88-vdW": 0.23, "RPBE": 0.24, "range": "0.05 eV, 21% of their mean size (0.05 eV without RPBE)"}, "top_above_the_free_molecule_eV": {"rev-vdW-DF2": -1.5, "r²SCAN+rVV10": -1.59, "optB88-vdW": -1.5, "RPBE": -0.72, "range": "0.87 eV, 66% of their mean size (0.09 eV without RPBE)", "signs": "agree"}, "reaction_energy_eV": {"rev-vdW-DF2": 0.19, "r²SCAN+rVV10": 0.23, "optB88-vdW": 0.21, "RPBE": 0.15, "range": "0.08 eV, 41% of their mean size (0.04 eV without RPBE)", "signs": "agree"}, "rates": {"about": "By transition-state theory, at kT/h over the highest in free energy of the top and the two sides, with no tunnelling, diffusion or count of equivalent paths. Where two fragments meet, a constant is per site, and is to be multiplied by both coverages. The adsorbate's atoms vibrate harmonically on a rigid slab, with imaginary modes and those under 50 cm⁻¹ raised to that, which understates the entropy of what is loosely bound.", "°C": [200, 300, 400], "forward": {"rev-vdW-DF2_zero_point_change_to_the_top_eV": -0.01, "rev-vdW-DF2_prefactor_over_the_top_at_300_°C_per_s": "8.5e+12", "log10_rate_constant_per_s": {"rev-vdW-DF2": [10.7, 11.1, 11.4], "r²SCAN+rVV10": [10.1, 10.6, 11.0], "optB88-vdW": [10.6, 11.0, 11.3], "RPBE": [10.5, 11.0, 11.3], "range": [0.6, 0.5, 0.4], "range_without_RPBE": [0.6, 0.5, 0.4]}}, "backward": {"rev-vdW-DF2_zero_point_change_to_the_top_eV": 0.0, "rev-vdW-DF2_prefactor_over_the_top_at_300_°C_per_s": "3.1e+12", "log10_rate_constant_per_s": {"rev-vdW-DF2": [12.1, 12.2, 12.3], "r²SCAN+rVV10": [12.0, 12.1, 12.2], "optB88-vdW": [12.3, 12.3, 12.3], "RPBE": [11.6, 11.8, 11.9], "range": [0.7, 0.5, 0.4], "range_without_RPBE": [0.3, 0.2, 0.1]}}, "from_the_gas": {"about": "Of an ideal gas that is trapped at every collision, and then either leaves or takes this step, on 15 sites a nm².", "collisions_per_site_and_s_at_10_Pa": [7600.0, 6900.0, 6400.0], "log10_chance_per_collision": {"rev-vdW-DF2": [0.0, 0.0, 0.0], "r²SCAN+rVV10": [0.0, 0.0, 0.0], "optB88-vdW": [0.0, 0.0, 0.0], "RPBE": [0.0, 0.0, -0.1], "range": [0.0, 0.0, 0.1], "range_without_RPBE": [0.0, 0.0, 0.0]}}}, "in_rev-vdW-DF2": {"apart": {"Al(CH3)Cl2*": "Al to 4 Al and 1 Ti; Cl to 1 Al (×2)", "Al(CH3)Cl*": "Al to 4 Al and 1 Ti; Cl to 1 Al", "Cl*": "Cl to 2 Al"}, "along_the_path": {"before": {"eV_against_the_top_on_the_structures_mesh": -0.21, "parting_Al1–Cl7_Å": 2.41, "bonded": "Al to 4 Al and 1 Ti; Cl to 1 Al (×2)"}, "top": {"eV_against_the_top_on_the_structures_mesh": 0.0, "parting_Al1–Cl7_Å": 3.21, "bonded": "Al to 4 Al and 1 Ti; Cl to 1 Al (×2)"}, "after": {"eV_against_the_top_on_the_structures_mesh": -0.06, "parting_Al1–Cl7_Å": 3.69, "bonded": "Al to 4 Al and 1 Ti; Cl to 1 Al; Cl to 2 Al"}}, "at_the_top": {"bonds_to_the_slab_Å": {"Al1–Ti(s)": [2.68], "Al1–Al(s)": [2.86, 2.88, 2.91, 2.96], "Cl6–Al(s)": [2.35], "Cl7–Al(s)": [2.29]}, "own_bonds_Å": {"Al1–C2": 1.97, "C2–H3": 1.1, "C2–H4": 1.1, "C2–H5": 1.1, "Al1–Cl6": 2.41}, "bader_charge_e": -1.33, "bader_charges_e": {"Al1": 1.08, "C2": -0.71, "H3": 0.02, "H4": -0.0, "H5": -0.01, "Cl6": -0.88, "Cl7": -0.83}, "work_function_eV": {"clean": 4.29, "with_it": 4.68}, "d_band_centre_of_the_bonded_atoms_when_clean_eV": 1.13, "largest_move_of_a_slab_atom_Å": 0.18, "wavenumbers_cm-1": "63i 42 57 62 76 88 134 163 178 212 242 281 608 636 654 1171 1385 1392 2923 2992 3016", "structure_Å": "Al1 0.00 0.00 1.44; C2 0.68 0.89 3.06; H3 0.54 0.25 3.95; H4 0.13 1.83 3.23; H5 1.75 1.15 3.00; Cl6 -1.74 -1.33 2.45; Cl7 2.05 -2.37 2.17; Ti(s) 0.03 -0.03 -1.24; Al(s) 2.18 -1.40 0.11; Al(s) -2.09 -1.46 0.13; Al(s) 2.16 1.38 -0.04; Al(s) -2.06 1.39 -0.03"}}, "notes": ["No barrier was sought between the gas and its adsorbed state."], "run_times": ["a search for a fragment's poses with the learned potential PET-MAD (91 atoms): 679 s on 16 vCPUs (AMD EPYC).", "a search for a step's saddles with the learned potential PET-MAD (91 atoms): 435 s on 16 vCPUs (AMD EPYC).", "rev-vdW-DF2 search for a saddle and its ends in our DFT code, with the learned potential PET-MAD choosing the steps, 2 runs (91 atoms): 350 to 442 s each on 16 vCPUs (AMD EPYC).", "rev-vdW-DF2 relaxation of a slab in our DFT code (84 atoms): 24 s on 16 vCPUs (AMD EPYC).", "rev-vdW-DF2 single point on a slab in our DFT code, with a search for lower electronic states, 3 runs (84 to 91 atoms): 22 to 268 s each on 16 vCPUs (AMD EPYC).", "r²SCAN+rVV10 single point on a slab in our DFT code, with a search for lower electronic states, 2 runs (84 to 91 atoms): 85 to 150 s each on 16 vCPUs (AMD EPYC).", "optB88-vdW single point on a slab in our DFT code, with a search for lower electronic states, 2 runs (84 to 91 atoms): 35 to 48 s each on 16 vCPUs (AMD EPYC).", "RPBE single point on a slab in our DFT code, with a search for lower electronic states, 2 runs (84 to 91 atoms): 26 to 49 s each on 16 vCPUs (AMD EPYC).", "searches for saddles and their ends with a learned potential, and not DFT (91 atoms): 19 s on one shared H100.", "rev-vdW-DF2 force constants of an adsorbate by finite differences in our DFT code, 2 runs (91 atoms): 209 to 385 s each on 16 vCPUs (AMD EPYC)."]}